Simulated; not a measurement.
{"formula": "LaBiO2S", "space_group": "P2_1/m", "property": "electric field gradients and quadrupole couplings", "method": {"name": "r²SCAN", "program": "dft", "known_error": "In our tests on 74 crystals, 83 quadrupole couplings of various elements lay typically 10% from the measured ones, and within 25% four times in five, though small ones can be far off."}, "notes": ["The gradients are for atoms at rest. Vzz is the tensor's principal value of largest size. A coupling is the size of eQVzz/h, for the isotope's tabulated quadrupole moment Q (Stone, IAEA, INDC(NDS)-0833, 2021, and for Bi arXiv:2503.19488). A site's number counts its element's sites in the structure's order. The gradients are calculated with harder PAW data than usual, which can change the gradients at elements other than Bi by about a tenth.", "Spin–orbit coupling is left out, which can move the gradients at and beside Bi. In our tests it moved some heavy elements' by next to nothing, and Bi's in Bi₂Se₃ by over half.", "The remaining notes are on the crystal's structure and ground state.", "Without spin–orbit coupling, the gap in r²SCAN of a compound of Pb, Bi or Po can be far wider than the real one, as it is in PbTe and Bi₂Te₃.", "With spin–orbit coupling a gap in r²SCAN is usually too narrow, so it needn't be nearer the real one than the gap without."], "caution": "Some of these results are doubtful; see the notes after them.", "structure": {"cell": {"a": 6.617, "b": 4.132, "c": 7.788, "beta": 106.93}, "sites": [["La", "2e", 0.2023, 0.25, 0.4309], ["Bi", "2e", 0.1867, 0.25, 0.919], ["O", "2e", 0.9801, 0.25, 0.1033], ["O", "2e", 0.9846, 0.25, 0.6383], ["S", "2e", 0.5616, 0.25, 0.2874]], "relaxed_in": "r²SCAN", "starting_structure": "a calculated one from the Alexandria database"}, "values": {"sites": {"La": {"Vzz_1e21_V_per_m2": 4.76, "asymmetry": 0.52, "isotope": "139La", "quadrupole_coupling_size_MHz": 23.7, "highest_NQR_line_MHz": 4.94}, "Bi": {"Vzz_1e21_V_per_m2": -24.8, "asymmetry": 0.86, "Vzz_axis": "at 47° to its shortest bond (to O)", "isotope": "209Bi", "quadrupole_coupling_size_MHz": 253, "highest_NQR_line_MHz": 39.6}, "O1": {"Vzz_1e21_V_per_m2": -4.25, "asymmetry": 0.29, "isotope": "17O", "quadrupole_coupling_size_MHz": 2.63, "highest_NQR_line_MHz": 0.776}, "O2": {"Vzz_1e21_V_per_m2": 4.37, "asymmetry": 0.42, "isotope": "17O", "quadrupole_coupling_size_MHz": 2.71, "highest_NQR_line_MHz": 0.787}, "S": {"Vzz_1e21_V_per_m2": -1.42, "asymmetry": 0.69, "isotope": "33S", "quadrupole_coupling_size_MHz": 2.38, "highest_NQR_line_MHz": 1.28}}}, "ground_state": {"method": "r²SCAN", "program": "dft", "energy_above_hull_meV_per_atom": 43, "magnetic_order": "none"}, "notes_on_the_results": {"notes": ["By Löwdin's projections, Bi's p orbital along the axis of Vzz holds 0.65 electrons, and the two across it 0.54 each on average. These counts move charge from anions to cations, so they compare only between sites with like neighbours, and to about 0.03 electron. In our tests an imbalance of under 0.2 electron followed the gradient poorly.", "Where the asymmetry is near 1, Vzz's sign and axis say little."]}, "run_times": {"this_property": ["r²SCAN single point with electric field gradients (10 atoms, 200 k-points, 800 eV cutoff): 45 s on 4 vCPUs (AMD EPYC).", "r²SCAN single point (10 atoms, 200 k-points): 21 s on 4 vCPUs (AMD EPYC).", "Together these used 4.4 vCPU-minutes."]}}